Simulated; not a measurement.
{"formula": "MnCo5Ge3", "space_group": "P6_3/mcm", "property": "plasma frequency and Fermi velocity", "method": {"name": "r²SCAN", "program": "The DFT code and BoltzTraP2 26.3.1", "known_error": "In our tests on 28 metals, its plasma frequencies missed the measured ones by 13% in the median and were mostly too high, most of all in the magnets Fe and FeSn, at 1.7 and 2.6 times the measured."}, "notes": ["BoltzTraP2 interpolated the bands from 210 irreducible k-points. The sums over the Fermi surface are at 300 K, without spin–orbit coupling. The plasma frequency is Drude's, unscreened. All electrons are taken to have one mean free path λ, which isn't calculated. Correlations that make electrons heavier are left out.", "These are the figures of the magnetic order that is given, and can change much with that order.", "The remaining notes are on the crystal's structure and ground state.", "r²SCAN puts the magnetic metals Cr, Fe and Co too low in energy beside many of their compounds, so one that has been made can seem unstable, most of all where that element is among its competing phases.", "r²SCAN can give a metal moments that are too large, or that the real one lacks, and can choose the wrong order."], "caution": "The crystal's structure or ground state is in some doubt; see the notes after the results.", "structure": {"cell": {"a": 6.986, "c": 5.046}, "sites": [["Mn", "2b", 0, 0, 0], ["Co", "4d", "1/3", "2/3", 0], ["Co", "6g", 0.3182, 0, 0.25], ["Ge", "6g", 0.6503, 0, 0.25]], "relaxed_in": "r²SCAN", "starting_structure": "a calculated one from the Alexandria database"}, "values": {"plasma_frequency_eV": 1.99, "rms_fermi_velocity_1e5_m_per_s": 2.22, "resistivity_times_mean_free_path_1e-16_ohm_m2": 30.4, "lowest_plasma_frequency_eV": 1.67, "highest_plasma_frequency_eV": 2.52, "resistivity_times_mean_free_path_along_best_axis_1e-16_ohm_m2": 18.5, "resistivity_times_mean_free_path_along_worst_axis_1e-16_ohm_m2": 45.0, "spin_polarisation_of_current_percent": 50}, "ground_state": {"method": "r²SCAN", "program": "dft", "energy_above_hull_meV_per_atom": 149, "magnetic_order": "ferrimagnetic", "kind_of_order_is_decided_in_this_method": false}, "notes_on_the_results": {"notes": ["The plasma frequency is 1.67 eV in the ab plane and 2.52 along c, with a root mean square of 1.99.", "The resistivity times λ is 45.0 × 10⁻¹⁶ Ω m² in the ab plane and 18.5 along c, with a harmonic mean of 30.4.", "The mean plasma frequency is 1.73 eV for the majority spin and 1.00 eV for the minority spin, which add in squares. In these sums the two spins have 0.17 and 0.20 states per eV and atom, with root-mean-square velocities of 2.85 and 1.51 × 10⁵ m/s. With one relaxation time, the current's spin polarisation is 50%, in favour of the majority spin.", "The remaining notes are on the crystal's structure and ground state.", "The magnetic order is undecided, since the lowest states are too close to rank with confidence.", "In its magnetic order, a distortion shifts atoms by up to 0.06 Å, which is averaged out in the structure that is given."]}, "run_times": {"this_property": ["r²SCAN single point with band energies, 5 runs (18 atoms, 490 k-points, spin-polarised): from 29 s (bands at 40 k-points) to 2.5 min (bands at 320 k-points) on 16 vCPUs (AMD EPYC), summing to 7.1 min.", "BoltzTraP2, band interpolation and Boltzmann transport, 3 runs (18 atoms, 18 bands): from 6 s (40 irreducible k-points) to 7 s (210 irreducible k-points) on 4 vCPUs (AMD EPYC), summing to 19 s.", "Together these used 1.9 vCPU-hours."]}}